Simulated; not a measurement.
{"material": "amorphous SiO₂/largely crystalline HfO₂ with an oxide layer of P", "family": "dipole layers between amorphous silica and largely crystalline hafnia", "design": {"dopant": "P", "codopant": null, "share": 50}, "added_cations_1e14_per_cm2": {"P": 7.26}, "method": "Learned potentials made this structure. NEP89 quenched the two films, and PET-MAD relaxed them, and then, with every mass set to 25 u, melted the middle of the stack at 5000 K, held it at 3200 K for 4.5 ps, cooled it to 1400 K in 9 ps and then to 100 K, and relaxed it. r²SCAN at 500 eV (PAW, Γ point, dipole correction) then relaxed it for up to 12 steps, towards 0.12 eV/Å. Atoms tagged 0 stayed where the potentials put them, and those tagged 2 moved as one body. The undoped stacks' and crystalline oxides' values were calculated beforehand in the DFT code, with the same PAW files. A threshold shift is the vacuum step of a blank, which is the same stack with a layer of HfO₂, less this stack's. In trials with P alone, no chain of bonds joined the silica to the hafnia in 3 of 16 cells. The shift of such a cell is that of two separate faces with the oxide between them, and not of a bonded gate stack.", "check_against_measurements": "This method missed its check: for six elements, differences between mean shifts were 0.32 V off, where 0.25 was allowed and predicting no change gives 0.44. That supports a large change's direction, and not its size. The other quantities are unchecked. No measured shift was compared for P.", "limits": "There is no silicon channel, gate metal or fixed charge, and the layer was put at the interface by hand. The potentials have no explicit long-range electrostatics. PET-MAD's energies favour large dipoles more than r²SCAN's do, so it probably exaggerates differences between layers. The slab's free faces can set its gap. The melt's height is fixed by an assumed volume for each oxide, which the added thickness mostly repeats.", "note": "This is one small glass. Its step scatters from glass to glass by 0.6 to 1.2 V, depending on the layer, so only the mean of many is a prediction. A state's shares are as the DFT code divides it among the atoms, and another division would give other shares.", "zero_of_the_shifts": "The blank only adds HfO₂ to HfO₂, which should shift nothing, yet its vacuum step lies 0.26 ± 0.05 V from that of the stack with no layer, for an unknown cause. So the zero of these shifts is unsure by about that much, and those from the blank were mostly more negative than the measured ones.", "threshold_shift_of_all_cells_V": {"mean": -0.386, "standard_error": 0.126, "cells": 123, "mean_from_the_stack_with_no_layer": -0.117}, "r2SCAN": {"vacuum_step_hafnia_less_silica_eV": 1.527, "slab_gap_eV": 1.696, "highest_filled_state_shares": {"Si": 0.0, "O": 0.96, "Hf": 0.04, "P": 0.0}, "lowest_empty_state_shares": {"Si": 0.46, "O": 0.54, "Hf": 0.0, "P": 0.0}, "threshold_shift_V": -3.143, "largest_force_left_eV_per_angstrom": 0.117, "dopants": {"P": {"effective_coordination_number": 3.94, "oxygen_bond_angstrom": 1.538, "share_of_its_oxygens_on_Si": 0.07, "share_of_its_oxygens_on_Hf": 0.87}}, "Si_O_Si_bridges": 44, "oxygens_on_one_Si": 7, "O_O_bonds": 0}, "structure_from_the_learned_potentials": {"cell_angstrom": [10.5, 10.5, 30.0], "elements": "Si O Si O O O O O O Si O O O O Si Si O Si O Si O O O O Si O Si Si O O Si O O Si Si Si O O O Si O Si O O O Si Si Si Si O O O O O O O O O O O Si Si O O Si O O Si O O O O Hf O O O O O O O O O O O Hf Hf Hf O Hf O O O O O Hf Hf O O Hf O Hf O O O Hf O O O O Hf Hf O O Hf O O O O Hf Hf O O Hf Hf O O Hf O O Hf O O O Hf Hf O O O Hf O Hf O Hf O O O P O O O O O O O P P O O P O O O O O O P O O O P P P", "tags": "1110101011001010111000011000011000001001101011011110011011100010000111001111212221121112122211122121222212112221222121112112111221111221122122221111111111111111111111111111", "positions_angstrom": [[5.046, 10.32, 12.378], [0.16, 1.254, 10.371], [2.564, 8.991, 11.326], [9.895, 1.526, 5.96], [5.696, 3.356, 12.154], [2.95, 8.216, 5.238], [3.918, 9.158, 12.247], [3.954, 6.67, 8.663], [8.083, 4.446, 12.582], [0.04, 0.35, 11.867], [7.539, 0.433, 5.192], [5.524, 9.154, 5.163], [1.795, 7.569, 11.42], [8.316, 4.594, 7.604], [7.812, 9.485, 11.202], [4.426, 3.384, 8.486], [2.998, 2.674, 12.238], [7.175, 4.756, 8.718], [10.156, 1.193, 13.139], [0.412, 2.685, 6.503], [1.203, 8.597, 7.15], [1.874, 0.763, 8.128], [1.94, 2.366, 6.087], [7.081, 6.347, 8.982], [6.559, 7.051, 10.336], [10.326, 4.081, 5.938], [7.068, 9.426, 5.633], [8.041, 10.284, 8.233], [0.317, 2.795, 8.132], [5.489, 8.206, 9.898], [2.18, 3.517, 13.394], [9.375, 7.399, 7.184], [2.1, 6.208, 6.732], [9.219, 7.242, 5.566], [4.06, 9.236, 5.893], [2.875, 1.327, 6.938], [3.557, 4.29, 14.036], [3.12, 4.274, 8.158], [8.546, 5.795, 5.241], [6.83, 4.399, 11.598], [6.606, 9.911, 12.23], [1.636, 7.568, 5.96], [7.738, 7.895, 11.025], [5.764, 4.244, 8.133], [7.402, 3.958, 10.111], [4.431, 2.559, 11.517], [8.265, 1.59, 6.069], [4.197, 8.251, 8.921], [0.713, 6.908, 10.364], [4.294, 3.085, 10.022], [7.599, 10.232, 9.757], [0.289, 7.352, 5.033], [3.415, 0.221, 5.894], [10.091, 6.084, 11.091], [3.065, 9.074, 9.761], [9.588, 9.929, 7.897], [6.098, 5.865, 11.352], [4.753, 0.983, 11.318], [9.329, 9.825, 11.58], [7.849, 1.303, 7.648], [10.303, 8.498, 7.947], [2.657, 5.803, 8.207], [1.488, 5.975, 9.286], [7.112, 9.356, 7.265], [8.732, 4.411, 6.06], [4.313, 8.902, 7.444], [8.168, 8.371, 5.032], [0.716, 1.488, 8.949], [1.506, 10.142, 11.776], [0.056, 8.139, 9.486], [4.19, 2.051, 7.584], [7.878, 3.098, 5.567], [1.492, 2.285, 16.612], [3.068, 3.947, 20.421], [1.927, 6.529, 16.223], [7.996, 8.979, 18.348], [0.81, 4.216, 24.967], [4.556, 4.644, 18.514], [4.311, 4.216, 24.967], [0.811, 9.465, 24.968], [9.563, 1.807, 22.958], [4.301, 6.025, 21.287], [9.937, 4.985, 14.926], [7.811, 9.464, 24.967], [6.5, 1.9, 20.582], [3.648, 6.027, 17.274], [3.822, 9.516, 17.107], [4.312, 9.465, 24.967], [2.128, 2.046, 20.414], [6.062, 9.782, 23.148], [6.06, 1.809, 22.958], [9.562, 9.782, 23.147], [7.794, 0.557, 21.36], [5.424, 0.12, 16.184], [9.273, 0.938, 15.088], [2.56, 8.314, 24.538], [4.308, 7.025, 24.905], [6.885, 0.773, 18.891], [9.562, 3.065, 24.54], [1.637, 2.655, 14.598], [4.312, 5.65, 23.437], [7.813, 4.216, 24.968], [7.814, 7.023, 24.908], [4.313, 1.775, 24.914], [9.54, 4.726, 20.673], [2.561, 4.534, 23.149], [1.971, 1.763, 18.512], [2.944, 8.626, 20.734], [9.562, 4.529, 23.145], [6.062, 3.065, 24.541], [9.562, 8.314, 24.539], [8.233, 2.966, 20.478], [0.811, 7.023, 24.912], [4.313, 0.403, 23.442], [2.556, 7.06, 22.954], [0.279, 8.096, 15.152], [0.812, 1.774, 24.913], [2.678, 6.579, 18.858], [8.398, 6.868, 17.84], [9.796, 5.352, 12.927], [2.563, 1.812, 22.959], [4.333, 0.213, 21.238], [9.582, 1.375, 20.774], [2.561, 3.067, 24.542], [0.907, 0.614, 21.238], [0.353, 3.034, 20.484], [2.484, 6.631, 20.782], [6.063, 4.532, 23.149], [6.062, 7.058, 22.956], [6.155, 6.556, 20.709], [5.466, 8.524, 20.561], [9.431, 5.768, 19.128], [7.852, 5.698, 21.359], [7.813, 0.4, 23.44], [0.811, 5.652, 23.438], [8.178, 0.422, 16.757], [5.751, 4.007, 20.564], [7.811, 1.773, 24.91], [0.813, 0.402, 23.441], [0.772, 5.703, 21.302], [7.814, 5.649, 23.438], [9.565, 7.058, 22.956], [6.061, 8.315, 24.538], [2.562, 9.786, 23.15], [9.208, 7.233, 13.477], [3.187, 0.829, 15.848], [4.183, 3.965, 15.402], [4.988, 2.555, 15.29], [8.684, 2.879, 15.381], [8.869, 9.524, 14.396], [5.075, 5.08, 15.826], [6.714, 6.592, 18.861], [9.354, 0.507, 18.982], [4.091, 9.903, 18.966], [4.603, 1.021, 15.296], [9.212, 8.084, 14.736], [8.354, 4.968, 16.843], [8.358, 7.54, 15.844], [1.018, 7.731, 16.523], [10.465, 7.526, 17.557], [4.498, 7.753, 16.864], [4.792, 0.571, 13.835], [1.92, 8.948, 16.823], [10.498, 3.599, 16.932], [1.127, 4.509, 12.742], [8.084, 10.497, 18.227], [4.54, 2.226, 19.577], [3.1, 3.812, 16.478], [0.334, 0.797, 16.104], [4.459, 3.773, 19.744], [4.228, 9.398, 20.43], [9.329, 4.129, 16.043]]}, "structure_after_r2SCAN": {"cell_angstrom": [10.5, 10.5, 30.0], "elements": "Si O Si O O O O O O Si O O O O Si Si O Si O Si O O O O Si O Si Si O O Si O O Si Si Si O O O Si O Si O O O Si Si Si Si O O O O O O O O O O O Si Si O O Si O O Si O O O O Hf O O O O O O O O O O O Hf Hf Hf O Hf O O O O O Hf Hf O O Hf O Hf O O O Hf O O O O Hf Hf O O Hf O O O O Hf Hf O O Hf Hf O O Hf O O Hf O O O Hf Hf O O O Hf O Hf O Hf O O O P O O O O O O O P P O O P O O O O O O P O O O P P P", "tags": "1110101011001010111000011000011000001001101011011110011011100010000111001111212221121112122211122121222212112221222121112112111221111221122122221111111111111111111111111111", "positions_angstrom": [[5.179, 10.277, 12.348], [0.268, 1.305, 10.428], [2.65, 8.984, 11.308], [9.895, 1.526, 5.96], [5.903, 3.345, 12.094], [2.95, 8.216, 5.238], [4.018, 9.149, 12.195], [3.954, 6.67, 8.663], [8.287, 4.472, 12.606], [0.173, 0.391, 11.931], [7.539, 0.433, 5.192], [5.524, 9.154, 5.163], [1.892, 7.556, 11.364], [8.316, 4.594, 7.604], [7.93, 9.496, 11.202], [4.426, 3.384, 8.486], [3.278, 2.55, 12.309], [7.182, 4.758, 8.72], [10.44, 1.273, 13.205], [0.412, 2.685, 6.503], [1.203, 8.597, 7.15], [1.874, 0.763, 8.128], [1.94, 2.366, 6.087], [7.093, 6.351, 8.95], [6.667, 7.065, 10.331], [10.326, 4.081, 5.938], [7.068, 9.426, 5.633], [8.041, 10.284, 8.233], [0.317, 2.795, 8.132], [5.55, 8.18, 9.894], [2.496, 3.44, 13.451], [9.375, 7.399, 7.184], [2.1, 6.208, 6.732], [9.219, 7.242, 5.566], [4.06, 9.236, 5.893], [2.875, 1.327, 6.938], [3.848, 4.33, 13.986], [3.12, 4.274, 8.158], [8.546, 5.795, 5.241], [7.034, 4.428, 11.623], [6.723, 9.803, 12.253], [1.636, 7.568, 5.96], [7.897, 7.914, 10.931], [5.764, 4.244, 8.133], [7.517, 3.994, 10.1], [4.65, 2.511, 11.492], [8.265, 1.59, 6.069], [4.248, 8.241, 8.924], [0.753, 6.899, 10.374], [4.347, 3.055, 10.02], [7.652, 10.252, 9.769], [0.289, 7.352, 5.033], [3.415, 0.221, 5.894], [10.213, 6.025, 11.16], [3.135, 9.099, 9.739], [9.588, 9.929, 7.897], [6.282, 5.891, 11.387], [5.014, 0.945, 11.256], [9.398, 9.937, 11.643], [7.849, 1.303, 7.648], [10.303, 8.498, 7.947], [2.657, 5.803, 8.207], [1.479, 5.963, 9.263], [7.112, 9.356, 7.265], [8.732, 4.411, 6.06], [4.313, 8.902, 7.444], [8.168, 8.371, 5.032], [0.784, 1.542, 8.996], [1.593, 10.119, 11.754], [0.062, 8.116, 9.485], [4.19, 2.051, 7.584], [7.878, 3.098, 5.567], [2.21, 2.249, 16.785], [4.064, 4.032, 20.416], [2.907, 6.489, 16.338], [8.988, 8.901, 18.622], [1.886, 4.152, 25.064], [5.522, 4.432, 18.404], [5.388, 4.152, 25.064], [1.887, 9.401, 25.064], [10.639, 1.743, 23.055], [5.358, 5.976, 21.41], [10.43, 4.805, 14.958], [8.888, 9.4, 25.064], [7.51, 1.868, 20.774], [4.668, 6.002, 17.331], [4.798, 9.497, 17.161], [5.389, 9.4, 25.064], [3.162, 2.05, 20.533], [7.138, 9.718, 23.244], [7.136, 1.745, 23.055], [10.639, 9.717, 23.244], [8.847, 0.519, 21.462], [6.135, 0.206, 15.933], [9.966, 0.859, 15.314], [3.637, 8.25, 24.635], [5.384, 6.96, 25.002], [7.807, 0.694, 19.087], [10.639, 3.001, 24.637], [2.087, 2.595, 14.711], [5.388, 5.586, 23.534], [8.89, 4.151, 25.065], [8.89, 6.959, 25.005], [5.389, 1.711, 25.011], [10.599, 4.695, 20.792], [3.637, 4.47, 23.246], [2.861, 1.791, 18.632], [4.023, 8.56, 20.819], [10.639, 4.465, 23.242], [7.138, 3.0, 24.638], [10.639, 8.25, 24.635], [9.244, 2.924, 20.635], [1.888, 6.959, 25.008], [5.389, 0.338, 23.539], [3.632, 6.996, 23.05], [1.233, 7.952, 15.218], [1.889, 1.71, 25.01], [3.799, 6.555, 18.941], [9.368, 6.826, 18.017], [10.109, 5.223, 13.013], [3.64, 1.748, 23.056], [5.453, 0.121, 21.319], [10.62, 1.348, 20.884], [3.638, 3.002, 24.639], [1.966, 0.596, 21.307], [1.382, 3.017, 20.624], [3.553, 6.557, 20.886], [7.139, 4.468, 23.246], [7.139, 6.994, 23.052], [7.201, 6.459, 20.824], [6.531, 8.435, 20.608], [10.458, 5.708, 19.211], [8.911, 5.648, 21.454], [8.889, 0.336, 23.537], [1.887, 5.587, 23.534], [8.929, 0.214, 16.919], [6.759, 4.04, 20.523], [8.888, 1.709, 25.006], [1.889, 0.338, 23.538], [1.828, 5.666, 21.388], [8.89, 5.585, 23.535], [10.641, 6.993, 23.052], [7.138, 8.251, 24.634], [3.639, 9.722, 23.247], [10.024, 7.154, 13.609], [3.849, 0.89, 16.06], [4.654, 3.99, 15.256], [5.445, 2.574, 15.0], [9.286, 2.755, 15.708], [9.856, 9.444, 14.51], [5.646, 5.062, 15.543], [7.658, 6.51, 18.941], [10.288, 0.52, 19.054], [5.13, 9.82, 19.021], [5.105, 1.056, 15.224], [10.161, 8.004, 14.875], [9.088, 4.948, 17.031], [9.323, 7.498, 16.01], [1.998, 7.693, 16.615], [11.459, 7.545, 17.666], [5.484, 7.758, 16.884], [4.92, 0.492, 13.794], [2.908, 8.924, 16.828], [11.223, 3.597, 17.038], [1.395, 4.338, 12.714], [8.997, 10.414, 18.434], [5.462, 2.188, 19.798], [3.761, 3.782, 16.474], [1.044, 0.753, 16.297], [5.447, 3.746, 19.757], [5.307, 9.322, 20.5], [9.979, 4.04, 16.219]]}, "run_times": ["melt and quench of 2 cells with the learned potential PET-MAD, 64 runs (172 atoms): 2,562 to 6,478 s each on 4 vCPUs (AMD EPYC, Intel Xeon).", "r²SCAN relaxation, 127 runs (172 atoms): 106 to 929 s each on 16 vCPUs (AMD EPYC, Intel Xeon).", "HSE06 single point, 4 runs (172 atoms): 365 to 768 s each on 16 vCPUs (AMD EPYC, Intel Xeon)."]}